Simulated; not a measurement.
{"formula": "MgS", "space_group": "P6_3mc", "property": "effective masses", "method": {"name": "r²SCAN without spin–orbit coupling or phonons, as the bare bands' conductivity masses, averaged over each edge's carriers at 300 K", "program": "The DFT code and BoltzTraP2 26.3.1", "known_error": "In our tests against HSE06 with spin–orbit coupling, r²SCAN's mean masses were 8% off for the electrons of 12 semiconductors and 13% off for the holes of nine, which were mostly too light."}, "notes": ["A carrier's mass is the harmonic mean over directions.", "The distance to the next band is the least at one k-point, among the states within 0.1 eV of the edge.", "The remaining notes are on the crystal's structure and ground state.", "The gap in r²SCAN is typically 20 to 30% too narrow, by our tests."], "values": {"electron_mass_mₑ": 0.29, "electron_masses_by_direction_mₑ": {"in the ab plane": 0.29, "along c": 0.28}, "electron_density_of_states_mass_mₑ": 0.28, "effective_density_of_conduction_states_at_300_K_per_cm3": 3.7e+18, "conduction_bottom_at": "Γ", "distance_to_the_next_conduction_band_eV": 1.19, "hole_mass_mₑ": 1.3, "hole_masses_by_direction_mₑ": {"in the ab plane": 3.3, "along c": 0.59}, "hole_density_of_states_mass_mₑ": 1.8, "effective_density_of_valence_states_at_300_K_per_cm3": 6.2e+19, "valence_top_at": "Γ", "distance_to_the_next_valence_band_eV": 0.03}, "structure": {"cell": {"a": 4.029, "c": 6.455}, "sites": [["Mg", "2b", "1/3", "2/3", 0], ["S", "2b", "1/3", "2/3", 0.3806]], "relaxed_in": "r²SCAN", "starting_structure": "a calculated one from the Open Quantum Materials Database"}, "ground_state": {"method": "r²SCAN", "program": "dft", "energy_above_hull_meV_per_atom": 23, "magnetic_order": "none"}, "notes_on_the_results": {"notes": ["The remaining notes are on the crystal's structure and ground state.", "The crystal lies 23 meV per atom above another structure of this formula, a measured one (COD 9008672) in space group Fm-3m."]}, "run_times": {"this_property": ["r²SCAN single point with band energies, 6 runs (4 atoms, 144 k-points): from 6 s (bands at 56 k-points) to 11 s (bands at 320 k-points) on 4 vCPUs (AMD EPYC), summing to 47 s.", "BoltzTraP2, band interpolation and Boltzmann transport (4 atoms, 5 bands, 152 irreducible k-points): 30 s on 4 vCPUs (AMD EPYC).", "Together these used 5.1 vCPU-minutes."]}}